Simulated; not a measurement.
{"series": "Co(iPr-dad)2* → Co(iPr-dad)* + iPr-dad* (iPr-dad is 1,4-diisopropyl-1,4-diazabutadiene, C8H16N2) on CoSi₂(111)", "what_changes": "the layer that covers the face", "about": "These values are gathered from the members' own records, and the series may have further members that aren't given here. A pair of members is compared in the methods that have both. The methods disagree on it if two put it in opposite orders, each by more than any stated margin, and it's otherwise too close to tell if one is within that margin. Signs are counted likewise. A percentage is null where the mean size is within the margin. Agreement between methods doesn't show that they're right.", "quantities": [{"quantity": "the top above the free molecule, in eV", "methods_and_checks": ["Plane-wave PAW DFT. rev-vdW-DF2 made the structures and vibrations, from starts that learned potentials proposed, and r²SCAN+rVV10, optB88-vdW and RPBE are single points on those structures. optB88-vdW is close kin to rev-vdW-DF2, so their agreement shows little. RPBE has no dispersion, so it binds large fragments too weakly, to the slab and to each other. A star marks what is adsorbed. Energies are electronic, with no zero-point energy unless they say so. PET-MAD ran with D3 dispersion. A covered cell keeps its whole layer, and no barrier to getting through that is counted. Against 15 barriers of small molecules on Ru, Rh, Ir and NiAl, derived from measurements (three are those of functionals that match molecular beams, one of them RPBE), the mean absolute error was 0.41 eV (46% of the mean size) in rev-vdW-DF2, 0.50 (55%) in r²SCAN+rVV10, 0.35 (39%) in optB88-vdW and 0.16 (18%) in RPBE. On average rev-vdW-DF2 put the 7 from the gas 0.56 eV (77%) too low, the 5 splittings on the surface 0.29 eV (31%) too low and the 3 recombinations 0.28 eV (22%) too high. In rev-vdW-DF2, 29 differences between them of over 0.2 eV (0.87 on average) were 58% off, and 86% had the right sign. So rev-vdW-DF2 missed our pass mark (0.2 eV and 25%, with differences under 50% off and 85% right in sign). RPBE met it. Trends between faces are barely tested. No measured case had a halogen, a precursor or a large ligand, or was on Mo or a silicide. That check is of clean faces. Among spectators only two values were checked, water's binding among O on Ru and CO's barrier to burning among O on Rh (with 0.44 of a layer, against the measured 0.5), and the mean absolute error was 0.18 eV (20% of the mean size) in rev-vdW-DF2, 0.33 (37%) in r²SCAN+rVV10, 0.18 (21%) in optB88-vdW and 0.27 (30%) in RPBE. These are too few for a pass."], "members": [{"member": "none", "rev-vdW-DF2": -0.88, "r²SCAN+rVV10": -1.09, "optB88-vdW": -1.12, "RPBE": 0.93}, {"member": "iPr-dad*, 1 in the cell, or 0.7 a nm² (iPr-dad is 1,4-diisopropyl-1,4-diazabutadiene, C8H16N2)", "rev-vdW-DF2": 0.43, "r²SCAN+rVV10": 0.15, "optB88-vdW": 0.14, "RPBE": 3.02}, {"member": "N(CH3)2*, 3 in the cell, or 2.0 a nm²", "note": "The reactants are still whole on both sides of this saddle, so it only changes how they're bound. Its own record lists doubts.", "rev-vdW-DF2": 0.53, "r²SCAN+rVV10": 0.51, "optB88-vdW": 0.18, "RPBE": 4.58}, {"member": "CH3*, 6 in the cell, or 4.0 a nm²", "note": "The reactants are still whole on both sides of this saddle, so it only changes how they're bound. Its own record lists doubts.", "rev-vdW-DF2": 0.16, "r²SCAN+rVV10": -0.48, "optB88-vdW": -0.08, "RPBE": 2.96}, {"member": "Cl*, 8 in the cell, or 5.4 a nm²", "note": "The reactants are still whole on both sides of this saddle, so it only changes how they're bound.", "rev-vdW-DF2": -0.11, "r²SCAN+rVV10": -0.1, "optB88-vdW": -0.65, "RPBE": 2.01}, {"member": "Co*, 9 in the cell, or 6.1 a nm²", "note": "Its own record lists doubts.", "rev-vdW-DF2": -3.03, "r²SCAN+rVV10": -2.96, "optB88-vdW": -3.06, "RPBE": 0.67}, {"member": "H*, 9 in the cell, or 6.1 a nm²", "note": "Its own record lists doubts.", "rev-vdW-DF2": -0.16, "r²SCAN+rVV10": -0.1, "optB88-vdW": -0.49, "RPBE": 2.45}, {"member": "Si*, 24 in the cell, or 16.1 a nm²", "note": "On the lowest proposed path DFT couldn't converge this step's saddle, so the barrier is only an estimate, which may be too high or too low. Its own record lists doubts.", "r²SCAN+rVV10": -0.03, "optB88-vdW": -0.29, "RPBE": 2.4}]}]}